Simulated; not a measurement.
{"formula": "CdIn2O4", "space_group": "Fd-3m", "property": "relaxed structure and ground state", "method": {"name": "r²SCAN", "program": "dft", "in_general": "The crystal is relaxed with density functional theory in a plane-wave PAW code, using r²SCAN, a meta-GGA functional, with spin. DFT starts from a learned potential's guess (PET-MAD or PET-OMat) where that lies near the starting structure, and from the starting structure too where the guess goes far. A few collinear magnetic orders are tried wherever a moment survives, and the relaxation keeps the starting symmetry unless such an order lowers it. All this is at 0 K, for perfectly ordered crystals, without zero-point energy, spin–orbit coupling, a Hubbard U or long-range dispersion forces.", "caveats": ["It is calculated as a normal spinel, with all the Cd on the tetrahedral sites. Real samples can be partly inverted."]}, "values": {"volume_Å3_per_atom": 13.91, "density_g_per_cm3": 6.93, "formation_energy_eV_per_atom": -1.698, "cohesive_energy_eV_per_atom": 4.16, "band_gap_eV": 1.57, "least_direct_gap_eV": 1.63, "magnetic_order": "none"}, "structure": {"origin_choice": 2, "cell": {"a": 9.201}, "sites": [["Cd", "8a", 0.125, 0.125, 0.125], ["In", "16d", 0.5, 0.5, 0.5], ["O", "32e", 0.2631, 0.2631, 0.2631]], "relaxed_in": "r²SCAN", "starting_structure": "a measured one from the Crystallography Open Database", "before_relaxation": {"space_group": "Fd-3m", "origin_choice": 2, "cell": {"a": 9.166}, "sites": [["Cd", "8a", 0.125, 0.125, 0.125], ["In", "16d", 0.5, 0.5, 0.5], ["O", "32e", 0.26, 0.26, 0.26]]}}, "measured": ["Measured at an unlisted temperature: a = 9.166 Å (Zeitschrift für Kristallographie 140, 410, 1974; COD 8104161). The relaxed volume is 1.1% larger. In the measured cell, the relaxed fractional coordinates put every atom within 0.05 Å of its measured place."], "notes_on_the_results": {"notes": ["Relaxed CdIn₂O₄: space group Fd-3m, 14 atoms in the primitive cell, 13.91 Å³ per atom, 6.93 g/cm³", "Neighbours: Cd has 4 O at 2.20 Å [CdO₄ tetrahedron]. In has 6 O at 2.19 Å [InO₆ octahedron, angles 84 to 96°]. O has 3 In at 2.19 Å and 1 Cd at 2.20 Å. The shortest In–In distance is 3.25 Å, Cd–In 3.81 Å and Cd–Cd 3.98 Å.", "Formation energy: −1.698 eV per atom, from hcp Cd (space group P6_3/mmc), tetragonal In (space group I4/mmm) and O₂ molecules.", "Magnetism: no moments survive from a start with parallel spins.", "Band gap (r²SCAN): 1.57 eV, indirect, from L to Γ. The least direct gap is 1.63 eV, at Γ."]}, "run_times": {"this_calculation": ["r²SCAN single point, 2 runs (14 atoms): 6 s (4×4×4 k-mesh, spin-polarised) and 9 s (6×6×6 k-mesh) on 4 vCPUs.", "r²SCAN relaxation (14 atoms, 4×4×4 k-mesh, 5 steps): 9 s on 4 vCPUs (Intel Xeon Platinum 8488C).", "r²SCAN single point with band energies, 2 runs (14 atoms, 4×4×4 k-mesh): 4 s (bands at 16 k-points) and 6 s (bands at 32 k-points) on 4 vCPUs (AMD EPYC 9R45).", "Together these used 2.3 vCPU-minutes."]}}